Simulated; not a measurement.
{"formula": "Mg3(TeO3)2Cl2", "space_group": "C2/m", "property": "spin–orbit splittings at the band edges", "method": {"name": "r²SCAN with spin–orbit coupling", "program": "dft", "known_error": "In our tests on 11 semiconductors with no atom heavier than tellurium, r²SCAN's split-off energies were typically 5% under the measured ones (in Carrier and Wei, arXiv:cond-mat/0403409), while its gaps are usually too narrow, and its spin splittings have had only one test against measurement (Sakano et al., arXiv:1205.3005)."}, "notes": ["The bands, and so the gap, were made self-consistent with spin–orbit coupling, with no atom moved.", "The crystal has an inversion, which with time reversal keeps every level twofold, so no band's spins are split.", "Coordinates of k are in the reciprocal axes of the conventional cell.", "The remaining notes are on the crystal's structure and ground state.", "The gap in r²SCAN+rVV10 is typically 20 to 30% too narrow, by our tests."], "structure": {"cell": {"a": 9.443, "b": 6.505, "c": 7.734, "beta": 110.98}, "sites": [["Mg", "2a", 0, 0, 0], ["Mg", "4i", 0.4324, 0, 0.1503], ["Te", "4i", 0.1543, 0, 0.7245], ["Cl", "4i", 0.2683, 0, 0.3377], ["O", "4i", 0.3592, 0, 0.8679], ["O", "8j", 0.0837, 0.1947, 0.854]], "relaxed_in": "r²SCAN+rVV10", "starting_structure": "a calculated one, made by putting other elements into a structure from the Materials Project or the Crystallography Open Database and relaxing it with the learned potential PET-OMat"}, "values": {"r²SCAN_gap_without_the_coupling_eV": 3.98, "r²SCAN_gap_with_the_coupling_eV": 3.97, "valence_top_at": "near k = (0.33, 0.33, −0.29)", "conduction_bottom_at": "near k = (0, 0.33, 0)", "valence_spin_splitting_meV": 0, "valence_spin_splitting_coefficient_α_eV_Å": 0, "conduction_spin_splitting_meV": 0, "conduction_spin_splitting_coefficient_α_eV_Å": 0}, "ground_state": {"method": "r²SCAN+rVV10", "program": "dft", "energy_above_hull_meV_per_atom": 39, "magnetic_order": "none"}, "notes_on_the_results": {"notes": ["Without the coupling, neither edge is a threefold level that lies clear of the other bands, so no split-off energy is given."]}, "run_times": {"this_property": ["r²SCAN single point, 2 runs (13 atoms): 8 s (48 k-points) and 15 s (192 k-points) on 4 vCPUs (AMD EPYC).", "r²SCAN single point with band energies (13 atoms, 48 k-points, bands at 107 k-points): 5 s on 16 vCPUs (AMD EPYC).", "r²SCAN single point with band energies (13 atoms, 48 k-points, bands at 35 k-points): 12 s on 4 vCPUs (AMD EPYC).", "r²SCAN+SOC single point with band energies (13 atoms, 48 k-points, with a search for the band edges over many further k-points): 9 s on 16 vCPUs (AMD EPYC).", "Together these used 6.1 vCPU-minutes."]}}